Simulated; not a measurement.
{"formula": "C13H17NO3", "space_group": "P-1", "property": "electric field gradients and quadrupole couplings", "method": {"name": "r²SCAN+rVV10", "program": "dft", "known_error": "In our tests on 74 crystals, 83 quadrupole couplings of various elements lay typically 10% from the measured ones, and within 25% four times in five, though small ones can be far off."}, "notes": ["The gradients are for atoms at rest. Vzz is the tensor's principal value of largest size. A coupling is the size of eQVzz/h, for the isotope's tabulated quadrupole moment Q (Stone, IAEA, INDC(NDS)-0833, 2021). A site's number counts its element's sites in the structure's order.", "Our tests had no ²H, and no ¹⁴N in a molecule. Where water or a CH₃, NH₃ or NH₄ group turns, a measured coupling is an average, and can be far smaller.", "The remaining notes are on the crystal's structure and ground state.", "In a crystal of molecules, the gap in r²SCAN+rVV10 was typically 35 to 45% narrower than by G₀W₀ in our tests."], "caution": "Some of these results are doubtful; see the notes after them.", "values": {"sites": {"C1": {"Vzz_1e21_V_per_m2": 3.68, "asymmetry": 0.26}, "C2": {"Vzz_1e21_V_per_m2": 3.14, "asymmetry": 0.12}, "C3": {"Vzz_1e21_V_per_m2": 3.19, "asymmetry": 0.04}, "C4": {"Vzz_1e21_V_per_m2": 2.65, "asymmetry": 0.49}, "C5": {"Vzz_1e21_V_per_m2": 3.31, "asymmetry": 0.46}, "C6": {"Vzz_1e21_V_per_m2": 3.68, "asymmetry": 0.19}, "C7": {"Vzz_1e21_V_per_m2": 3.84, "asymmetry": 0.32}, "C8": {"Vzz_1e21_V_per_m2": 3.06, "asymmetry": 0.11}, "C9": {"Vzz_1e21_V_per_m2": 2.94, "asymmetry": 0.17}, "C10": {"Vzz_1e21_V_per_m2": 3.34, "asymmetry": 0.35}, "C11": {"Vzz_1e21_V_per_m2": 2.82, "asymmetry": 0.23}, "C12": {"Vzz_1e21_V_per_m2": 2.87, "asymmetry": 0.23}, "C13": {"Vzz_1e21_V_per_m2": 3.06, "asymmetry": 0.23}, "H1": {"Vzz_1e21_V_per_m2": 2.86, "asymmetry": 0.05, "isotope": "2H", "quadrupole_coupling_size_MHz": 0.198, "highest_NQR_line_MHz": 0.151}, "H2": {"Vzz_1e21_V_per_m2": 2.72, "asymmetry": 0.06, "isotope": "2H", "quadrupole_coupling_size_MHz": 0.188, "highest_NQR_line_MHz": 0.144}, "H3": {"Vzz_1e21_V_per_m2": 2.82, "asymmetry": 0.04, "isotope": "2H", "quadrupole_coupling_size_MHz": 0.195, "highest_NQR_line_MHz": 0.148}, "H4": {"Vzz_1e21_V_per_m2": 2.56, "asymmetry": 0.07, "isotope": "2H", "quadrupole_coupling_size_MHz": 0.177, "highest_NQR_line_MHz": 0.136}, "H5": {"Vzz_1e21_V_per_m2": 2.58, "asymmetry": 0.07, "isotope": "2H", "quadrupole_coupling_size_MHz": 0.178, "highest_NQR_line_MHz": 0.137}, "H6": {"Vzz_1e21_V_per_m2": 2.69, "asymmetry": 0.07, "isotope": "2H", "quadrupole_coupling_size_MHz": 0.186, "highest_NQR_line_MHz": 0.142}, "H7": {"Vzz_1e21_V_per_m2": 2.87, "asymmetry": 0.07, "isotope": "2H", "quadrupole_coupling_size_MHz": 0.198, "highest_NQR_line_MHz": 0.152}, "H8": {"Vzz_1e21_V_per_m2": 1.8, "asymmetry": 0.04, "isotope": "2H", "quadrupole_coupling_size_MHz": 0.124, "highest_NQR_line_MHz": 0.095}, "H9": {"Vzz_1e21_V_per_m2": 2.7, "asymmetry": 0.08, "isotope": "2H", "quadrupole_coupling_size_MHz": 0.186, "highest_NQR_line_MHz": 0.143}, "H10": {"Vzz_1e21_V_per_m2": 2.85, "asymmetry": 0.07, "isotope": "2H", "quadrupole_coupling_size_MHz": 0.197, "highest_NQR_line_MHz": 0.151}, "H11": {"Vzz_1e21_V_per_m2": 2.68, "asymmetry": 0.04, "isotope": "2H", "quadrupole_coupling_size_MHz": 0.185, "highest_NQR_line_MHz": 0.141}, "H12": {"Vzz_1e21_V_per_m2": 2.81, "asymmetry": 0.08, "isotope": "2H", "quadrupole_coupling_size_MHz": 0.194, "highest_NQR_line_MHz": 0.15}, "H13": {"Vzz_1e21_V_per_m2": 2.62, "asymmetry": 0.04, "isotope": "2H", "quadrupole_coupling_size_MHz": 0.181, "highest_NQR_line_MHz": 0.137}, "H14": {"Vzz_1e21_V_per_m2": 2.89, "asymmetry": 0.06, "isotope": "2H", "quadrupole_coupling_size_MHz": 0.2, "highest_NQR_line_MHz": 0.153}, "H15": {"Vzz_1e21_V_per_m2": 2.69, "asymmetry": 0.06, "isotope": "2H", "quadrupole_coupling_size_MHz": 0.186, "highest_NQR_line_MHz": 0.142}, "H16": {"Vzz_1e21_V_per_m2": 1.67, "asymmetry": 0.04, "isotope": "2H", "quadrupole_coupling_size_MHz": 0.116, "highest_NQR_line_MHz": 0.088}, "H17": {"Vzz_1e21_V_per_m2": 2.7, "asymmetry": 0.06, "isotope": "2H", "quadrupole_coupling_size_MHz": 0.187, "highest_NQR_line_MHz": 0.143}, "O1": {"Vzz_1e21_V_per_m2": -12.7, "asymmetry": 0.54, "isotope": "17O", "quadrupole_coupling_size_MHz": 7.87, "highest_NQR_line_MHz": 2.25}, "O2": {"Vzz_1e21_V_per_m2": -11.5, "asymmetry": 0.71, "isotope": "17O", "quadrupole_coupling_size_MHz": 7.11, "highest_NQR_line_MHz": 1.97}, "O3": {"Vzz_1e21_V_per_m2": -18.8, "asymmetry": 0.87, "isotope": "17O", "quadrupole_coupling_size_MHz": 11.6, "highest_NQR_line_MHz": 3.15}, "N": {"Vzz_1e21_V_per_m2": -3.79, "asymmetry": 0.86, "Vzz_axis": "at 40° to the line to its nearest atom, an H", "isotope": "14N", "quadrupole_coupling_size_MHz": 1.87, "highest_NQR_line_MHz": 1.81}}}, "structure": {"cell": {"a": 5.668, "b": 9.519, "c": 11.425, "alpha": 103.23, "beta": 92.74, "gamma": 104.67}, "sites": [["C", "2i", 0.0269, 0.3483, 0.0474], ["C", "2i", 0.1466, 0.9027, 0.7706], ["C", "2i", 0.1598, 0.846, 0.6481], ["C", "2i", 0.2047, 0.7536, 0.0236], ["C", "2i", 0.2067, 0.8537, 0.1276], ["C", "2i", 0.2326, 0.2786, 0.6499], ["C", "2i", 0.2886, 0.5118, 0.6045], ["C", "2i", 0.3512, 0.0001, 0.8447], ["C", "2i", 0.3823, 0.8848, 0.6008], ["C", "2i", 0.4153, 0.3454, 0.762], ["C", "2i", 0.411, 0.0201, 0.3247], ["C", "2i", 0.4239, 0.9586, 0.202], ["C", "2i", 0.4751, 0.5891, 0.7144], ["H", "2i", 0.0246, 0.1297, 0.1912], ["H", "2i", -0.0012, 0.7706, 0.5903], ["H", "2i", 0.031, 0.8557, 0.1611], ["H", "2i", 0.0464, 0.2798, 0.673], ["H", "2i", 0.1039, 0.5152, 0.628], ["H", "2i", 0.2337, 0.1629, 0.6104], ["H", "2i", 0.237, 0.9916, 0.3614], ["H", "2i", 0.252, 0.5164, 0.8381], ["H", "2i", 0.3325, 0.5671, 0.5316], ["H", "2i", 0.337, 0.0445, 0.9395], ["H", "2i", 0.3385, 0.4082, 0.3075], ["H", "2i", 0.3752, 0.7425, 0.9881], ["H", "2i", 0.3633, 0.2891, 0.8336], ["H", "2i", 0.3961, 0.8394, 0.506], ["H", "2i", 0.3996, 0.6589, 0.2577], ["H", "2i", 0.4383, 0.4421, 0.1164], ["H", "2i", 0.4645, 0.7033, 0.7517], ["O", "2i", 0.01, 0.446, 0.1401], ["O", "2i", 0.2292, 0.331, 0.0134], ["O", "2i", 0.2935, 0.3597, 0.5601], ["N", "2i", 0.4229, 0.505, 0.8089]], "relaxed_in": "r²SCAN+rVV10", "starting_structure": "a measured one from the Crystallography Open Database"}, "ground_state": {"method": "r²SCAN+rVV10", "program": "dft", "energy_above_hull_meV_per_atom": 164, "magnetic_order": "none"}, "notes_on_the_results": {"notes": ["By Löwdin's projections, N's p orbital along the axis of Vzz holds 1.45 electrons, and the two across it 1.26 each on average. These counts move charge from anions to cations, so they compare only between sites with like neighbours, and to about 0.03 electron. In our tests an imbalance of under 0.2 electron followed the gradient poorly.", "Where the asymmetry is near 1, Vzz's sign and axis say little.", "The remaining notes are on the crystal's structure and ground state.", "Its volume ends 6% smaller than in the measured structure from which it began. The calculation leaves out thermal and zero-point expansion."]}, "run_times": {"this_property": ["r²SCAN+rVV10 single point with electric field gradients (68 atoms, 84 k-points): 25 s on 16 vCPUs (AMD EPYC).", "r²SCAN+rVV10 single point (68 atoms, 84 k-points): 33 s on 16 vCPUs (AMD EPYC).", "Together these used 15 vCPU-minutes."]}}